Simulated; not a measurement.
{"formula": "NiAlIO6", "space_group": "P4_2nm", "property": "effective masses", "method": {"name": "r²SCAN without spin–orbit coupling or phonons, as the bare bands' conductivity masses, averaged over each edge's carriers at 300 K", "program": "The DFT code and BoltzTraP2 26.3.1", "known_error": "We have no test on magnets or on bands as narrow as its holes', whose masses depend strongly on the functional, and whose real carriers often hop as small polarons."}, "notes": ["A carrier's mass is the harmonic mean over directions.", "The distance to the next band is the least at one k-point, among the states within 0.1 eV of the edge.", "The masses are averaged over magnetic domains.", "The moments are held in their order, which a real crystal may have lost at 300 K. Another order, even of nearly the same energy, can halve or double a heavy mass.", "The remaining notes are on the crystal's structure and ground state.", "r²SCAN can choose the wrong magnetic order, or give one to a crystal that really has none."], "caution": "Some of these results are doubtful; see the notes after them.", "values": {"electron_mass_mₑ": 0.45, "electron_masses_by_direction_mₑ": {"in the ab plane": 0.46, "along c": 0.42}, "electron_density_of_states_mass_mₑ": 0.44, "effective_density_of_conduction_states_at_300_K_per_cm3": 7.2e+18, "distance_to_the_next_conduction_band_of_its_spin_eV": 0.97, "hole_mass_mₑ": 21, "hole_masses_by_direction_mₑ": {"in the ab plane": 28, "along c": 15}, "hole_density_of_states_mass_mₑ": 16, "effective_density_of_valence_states_at_300_K_per_cm3": 1.6e+21, "distance_to_the_next_valence_band_of_its_spin_eV": 0.0}, "structure": {"cell": {"a": 4.525, "c": 8.83}, "sites": [["Ni", "2a", 0, 0, 0], ["Al", "2a", 0, 0, 0.328], ["I", "2a", 0, 0, 0.6648], ["O", "4c", 0.1864, 0.1864, 0.4986], ["O", "4c", 0.1996, 0.1996, 0.8215], ["O", "4c", 0.2039, 0.2039, 0.1725]], "relaxed_in": "r²SCAN", "starting_structure": "a calculated one from the Alexandria database"}, "ground_state": {"method": "r²SCAN", "program": "dft", "energy_above_hull_meV_per_atom": 0, "magnetic_order": "antiferromagnetic"}, "notes_on_the_results": {"notes": ["The gap of these bands, 1.38 eV, is well under HSE06's, 3.05, but HSE06 can overstate the gaps of such compounds, so either may be the nearer.", "The magnetic cell is twice as large as the crystal's primitive cell. That folds the bands, so the next band can be the same one, brought from another wavevector.", "The remaining notes are on the crystal's structure and ground state.", "Without a U, the gap in r²SCAN of a compound with moments on an open d shell can be several times too narrow."]}, "run_times": {"this_property": ["r²SCAN single point with band energies, 6 runs (36 atoms, 96 k-points, spin-polarised): from 27 s (bands at 12 k-points) to 9.4 min (bands at 294 k-points) on 16 vCPUs, summing to 26 min.", "BoltzTraP2, band interpolation and Boltzmann transport (36 atoms, 18 bands, 443 irreducible k-points): 33 s on 4 vCPUs (Intel Xeon).", "Together these used 6.9 vCPU-hours."]}}